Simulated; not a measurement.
{"formula": "Na2RaSn", "space_group": "Pmmn", "property": "band gap", "method": {"name": "HSE06, without phonons or spin–orbit coupling, but for the values that name the coupling", "program": "dft", "known_error": "In our tests HSE06 closed several narrow gaps, of up to 0.3 eV, and an optical one of 0.75 eV. A zero can also be false where the real crystal has a lower symmetry."}, "notes": ["The remaining notes are on the crystal's structure and ground state.", "Nearly all the compounds of Ra from which the hull is built are copies of like elements' compounds, so a missing competing phase is likelier than usual."], "caution": "The crystal's structure or ground state is in some doubt; see the notes after the results.", "values": {"band_gap_eV": 0.0, "band_gap_with_spin_orbit_eV": 0.0}, "structure": {"origin_choice": 2, "cell": {"a": 5.56, "b": 7.045, "c": 7.712}, "sites": [["Na", "4e", 0.25, 0.0236, 0.0997], ["Ra", "2a", 0.25, 0.25, 0.5669], ["Sn", "2b", 0.25, 0.75, 0.7568]], "relaxed_in": "r²SCAN", "starting_structure": "a guess, made by putting other elements into another crystal's structure, with its cell estimated from like compounds, by learned potentials and a fit to DFT's volumes"}, "ground_state": {"method": "r²SCAN", "program": "dft", "energy_above_hull_meV_per_atom": 0, "band_gap_eV": 0.0, "band_gap_with_spin_orbit_eV": 0.0, "magnetic_order": "none"}, "notes_on_the_results": {"notes": ["The valence and conduction bands overlap, by at least 0.23 eV.", "When HSE06 is made self-consistent with spin–orbit coupling, any gap is still under 0.05 eV.", "The remaining notes are on the crystal's structure and ground state.", "The ground state's bands, in r²SCAN, touch or overlap only slightly, and that functional can close a real gap."]}, "run_times": {"this_property": ["HSE06 single point with band energies (8 atoms, 54 k-points, bands at 7 k-points): 26 s on 32 vCPUs (Intel Xeon).", "HSE06+SOC single point with band energies (8 atoms, 54 k-points, bands at 2 k-points): 2.0 h on 32 vCPUs (Intel Xeon).", "Together these used 64 vCPU-hours."]}}